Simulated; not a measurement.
{"material": "amorphous SiO₂/largely crystalline HfO₂ with an oxide layer of 50% Be and 50% P", "family": "dipole layers between amorphous silica and largely crystalline hafnia", "design": {"dopant": "Be", "codopant": "P", "share": 50}, "added_cations_1e14_per_cm2": {"Be": 3.63, "P": 3.63}, "method": "Learned potentials made this structure. NEP89 quenched the two films, and PET-MAD relaxed them, and then, with every mass set to 25 u, melted the middle of the stack at 5000 K, held it at 3200 K for 4.5 ps, cooled it to 1400 K in 9 ps and then to 100 K, and relaxed it. r²SCAN at 500 eV (PAW, Γ point, dipole correction) then relaxed it for up to 12 steps, towards 0.12 eV/Å. Atoms tagged 0 stayed where the potentials put them, and those tagged 2 moved as one body. The undoped stacks' and crystalline oxides' values were calculated beforehand in the DFT code, with the same PAW files. A threshold shift is the vacuum step of a blank, which is the same stack with a layer of HfO₂, less this stack's. In trials with P alone, no chain of bonds joined the silica to the hafnia in 3 of 16 cells. The shift of such a cell is that of two separate faces with the oxide between them, and not of a bonded gate stack.", "check_against_measurements": "This method missed its check: for six elements, differences between mean shifts were 0.32 V off, where 0.25 was allowed and predicting no change gives 0.44. That supports a large change's direction, and not its size. The other quantities are unchecked. No measured shift was compared for Be. No measured shift was compared for P.", "limits": "There is no silicon channel, gate metal or fixed charge, and the layer was put at the interface by hand. The potentials have no explicit long-range electrostatics. PET-MAD's energies favour large dipoles more than r²SCAN's do, so it probably exaggerates differences between layers. The slab's free faces can set its gap. The melt's height is fixed by an assumed volume for each oxide, which the added thickness mostly repeats.", "note": "This is one small glass. Its step scatters from glass to glass by 0.6 to 1.2 V, depending on the layer, so only the mean of many is a prediction. A state's shares are as the DFT code divides it among the atoms, and another division would give other shares.", "zero_of_the_shifts": "The blank only adds HfO₂ to HfO₂, which should shift nothing, yet its vacuum step lies 0.26 ± 0.05 V from that of the stack with no layer, for an unknown cause. So the zero of these shifts is unsure by about that much, and those from the blank were mostly more negative than the measured ones. This layer's mean shift is negative from the blank and positive from the stack with no layer, so the calculation doesn't show which way it moves a threshold.", "threshold_shift_of_all_cells_V": {"mean": -0.254, "standard_error": 0.106, "cells": 126, "mean_from_the_stack_with_no_layer": 0.026}, "r2SCAN": {"vacuum_step_hafnia_less_silica_eV": -2.34, "slab_gap_eV": 3.936, "highest_filled_state_shares": {"O": 0.95, "Si": 0.04, "Hf": 0.0, "Be": 0.01, "P": 0.0}, "lowest_empty_state_shares": {"O": 0.38, "Si": 0.0, "Hf": 0.62, "Be": 0.0, "P": 0.0}, "threshold_shift_V": 1.455, "largest_force_left_eV_per_angstrom": 0.104, "dopants": {"Be": {"effective_coordination_number": 2.82, "oxygen_bond_angstrom": 1.54, "share_of_its_oxygens_on_Si": 0.36, "share_of_its_oxygens_on_Hf": 0.45}, "P": {"effective_coordination_number": 3.97, "oxygen_bond_angstrom": 1.535, "share_of_its_oxygens_on_Si": 0.06, "share_of_its_oxygens_on_Hf": 0.81}}, "Si_O_Si_bridges": 44, "oxygens_on_one_Si": 8, "O_O_bonds": 0}, "structure_from_the_learned_potentials": {"cell_angstrom": [10.5, 10.5, 29.0], "elements": "O Si O O O O Si O O O Si O O Si O O Si Si Si O O Si O O O Si Si O Si O O O Si O O Si Si O O Si O Si O Si O O O O Si Si O O Si O O Si O O Si O O O O O O O Si O O O Si O O O Hf O O O O O Hf O O Hf O O Hf O O O Hf O O O Hf O O O Hf O Hf O O O O O O O O O O O Hf O O Hf Hf Hf O O Hf O O Hf Hf Hf Hf Hf Hf Hf O O O Hf Hf Hf O O O O O O Hf O O O O Be P Be O O P O O O O Be O O P Be P O O O", "tags": "0100100010110011011101001011001101001001100010000001001000010111011011111122122211121122122121122121112221121222221121222221212221111111211112121111111111111111111111", "positions_angstrom": [[7.891, 5.193, 6.373], [9.296, 1.778, 10.441], [6.822, 0.282, 8.103], [1.609, 0.13, 8.053], [1.881, 1.65, 10.342], [0.536, 1.276, 5.932], [8.693, 3.921, 7.037], [8.406, 7.182, 8.074], [2.43, 10.162, 17.372], [0.491, 7.145, 7.967], [8.762, 4.709, 10.154], [7.784, 1.649, 9.914], [2.058, 3.404, 5.423], [9.74, 7.282, 9.013], [9.711, 6.089, 10.134], [6.923, 8.776, 10.026], [4.563, 2.6, 8.312], [2.306, 8.103, 11.364], [2.231, 5.11, 11.417], [7.314, 5.107, 10.646], [5.439, 8.671, 7.806], [9.863, 9.34, 11.239], [3.94, 5.146, 5.284], [1.858, 6.798, 5.694], [2.439, 5.285, 9.828], [4.308, 0.776, 5.983], [4.264, 4.89, 15.062], [0.83, 8.764, 11.728], [6.03, 9.64, 8.957], [7.02, 7.79, 5.9], [5.96, 9.782, 12.246], [3.964, 1.19, 11.943], [7.302, 1.797, 8.369], [9.773, 8.746, 9.726], [4.41, 7.724, 5.538], [0.564, 7.515, 6.37], [6.971, 8.623, 11.656], [9.622, 7.086, 5.742], [4.414, 2.258, 5.234], [3.203, 2.319, 11.049], [9.724, 0.485, 11.373], [1.221, 1.483, 8.856], [6.127, 2.892, 8.409], [3.434, 6.524, 6.02], [4.88, 6.29, 9.967], [3.928, 3.719, 7.357], [5.436, 10.142, 5.626], [4.317, 1.161, 7.575], [8.194, 6.815, 6.494], [3.628, 3.622, 5.768], [8.135, 2.38, 7.085], [3.208, 3.644, 15.009], [0.884, 2.815, 6.352], [3.536, 6.479, 7.63], [10.138, 1.511, 9.088], [1.424, 10.497, 6.431], [8.848, 4.271, 8.598], [2.868, 0.084, 5.695], [5.616, 8.594, 6.189], [9.377, 3.339, 10.933], [0.703, 9.109, 6.113], [6.374, 7.149, 12.118], [2.964, 3.708, 11.876], [4.848, 10.248, 9.921], [10.112, 3.799, 6.264], [4.092, 2.739, 9.807], [3.465, 6.479, 9.251], [1.507, 2.741, 7.868], [2.676, 7.844, 9.8], [8.55, 8.781, 12.079], [4.546, 10.216, 11.527], [3.418, 9.127, 11.957], [1.29, 6.82, 17.558], [1.475, 4.486, 18.941], [10.088, 0.632, 22.236], [8.341, 10.016, 21.949], [1.435, 8.922, 19.53], [6.589, 9.694, 23.761], [8.339, 7.292, 21.757], [8.336, 2.043, 21.75], [7.927, 7.362, 16.077], [1.503, 8.775, 15.399], [7.02, 3.194, 18.749], [4.838, 8.547, 23.338], [6.544, 8.754, 16.88], [7.777, 5.138, 15.877], [1.337, 8.548, 23.342], [1.337, 4.77, 21.952], [3.121, 6.142, 19.978], [4.837, 10.017, 21.947], [8.337, 3.294, 23.336], [6.578, 8.563, 19.809], [8.338, 4.768, 21.95], [7.896, 6.484, 17.878], [8.384, 1.893, 19.561], [3.089, 2.001, 23.706], [3.092, 7.252, 23.714], [9.99, 6.308, 20.087], [6.588, 5.881, 22.241], [4.156, 3.819, 19.046], [1.239, 6.806, 15.657], [4.995, 1.021, 17.945], [4.835, 4.769, 21.951], [6.584, 7.253, 23.709], [6.587, 2.002, 23.704], [3.118, 0.944, 20.035], [1.224, 5.307, 14.269], [4.834, 7.294, 21.754], [5.242, 6.286, 17.827], [4.835, 2.043, 21.75], [10.084, 2.0, 23.709], [1.337, 10.018, 21.949], [3.087, 0.632, 22.235], [1.334, 7.296, 21.76], [6.586, 0.88, 20.078], [8.227, 7.295, 19.678], [8.339, 8.546, 23.34], [1.726, 2.608, 15.507], [3.086, 9.694, 23.762], [1.334, 2.045, 21.752], [4.836, 3.294, 23.336], [10.089, 9.693, 23.765], [10.085, 7.251, 23.718], [1.258, 7.028, 19.51], [10.087, 5.884, 22.244], [1.408, 0.302, 19.073], [1.336, 3.296, 23.338], [6.589, 0.63, 22.234], [3.086, 5.884, 22.243], [6.081, 9.984, 18.4], [9.716, 6.652, 15.358], [4.438, 8.64, 18.334], [6.618, 5.998, 20.117], [6.607, 4.757, 17.513], [5.012, 7.192, 19.631], [4.773, 2.077, 19.568], [6.587, 4.442, 23.764], [9.226, 8.775, 18.66], [8.059, 0.358, 17.991], [10.094, 0.823, 20.059], [8.968, 9.172, 16.217], [10.087, 4.441, 23.766], [4.791, 7.77, 16.411], [3.086, 4.442, 23.766], [3.87, 9.345, 15.537], [2.461, 6.607, 12.072], [2.162, 0.69, 15.133], [5.844, 6.561, 13.527], [0.342, 4.388, 13.417], [9.018, 5.236, 15.042], [0.538, 4.035, 16.598], [9.369, 4.596, 13.696], [9.218, 9.853, 17.551], [10.465, 0.178, 17.492], [0.692, 2.929, 13.815], [9.821, 3.198, 18.679], [5.288, 4.301, 16.167], [6.148, 6.064, 10.773], [3.437, 6.285, 15.646], [1.55, 2.245, 17.781], [0.673, 3.513, 18.058], [2.997, 4.698, 19.245], [2.471, 9.885, 15.894], [0.705, 4.728, 11.957], [4.94, 5.356, 13.688], [6.219, 7.259, 14.927]]}, "structure_after_r2SCAN": {"cell_angstrom": [10.5, 10.5, 29.0], "elements": "O Si O O O O Si O O O Si O O Si O O Si Si Si O O Si O O O Si Si O Si O O O Si O O Si Si O O Si O Si O Si O O O O Si Si O O Si O O Si O O Si O O O O O O O Si O O O Si O O O Hf O O O O O Hf O O Hf O O Hf O O O Hf O O O Hf O O O Hf O Hf O O O O O O O O O O O Hf O O Hf Hf Hf O O Hf O O Hf Hf Hf Hf Hf Hf Hf O O O Hf Hf Hf O O O O O O Hf O O O O Be P Be O O P O O O O Be O O P Be P O O O", "tags": "0100100010110011011101001011001101001001100010000001001000010111011011111122122211121122122121122121112221121222221121222221212221111111211112121111111111111111111111", "positions_angstrom": [[7.891, 5.193, 6.373], [9.308, 1.798, 10.44], [6.822, 0.282, 8.103], [1.609, 0.13, 8.053], [1.89, 1.651, 10.341], [0.536, 1.276, 5.932], [8.693, 3.921, 7.037], [8.406, 7.182, 8.074], [2.503, 10.731, 17.186], [0.491, 7.145, 7.967], [8.764, 4.718, 10.148], [7.795, 1.663, 9.916], [2.058, 3.404, 5.423], [9.74, 7.282, 9.013], [9.706, 6.098, 10.131], [6.982, 8.825, 10.0], [4.563, 2.6, 8.312], [2.37, 8.13, 11.341], [2.301, 5.152, 11.385], [7.32, 5.115, 10.654], [5.439, 8.671, 7.806], [9.918, 9.363, 11.229], [3.94, 5.146, 5.284], [1.858, 6.798, 5.694], [2.5, 5.308, 9.804], [4.308, 0.776, 5.983], [4.288, 5.321, 15.044], [0.883, 8.769, 11.722], [6.03, 9.64, 8.957], [7.02, 7.79, 5.9], [6.013, 9.843, 12.229], [3.99, 1.216, 11.938], [7.302, 1.797, 8.369], [9.794, 8.747, 9.732], [4.41, 7.724, 5.538], [0.564, 7.515, 6.37], [7.032, 8.702, 11.617], [9.622, 7.086, 5.742], [4.414, 2.258, 5.234], [3.205, 2.331, 11.045], [9.766, 0.503, 11.364], [1.221, 1.483, 8.856], [6.127, 2.892, 8.409], [3.434, 6.524, 6.02], [4.925, 6.349, 9.951], [3.928, 3.719, 7.357], [5.436, 10.142, 5.626], [4.317, 1.161, 7.575], [8.194, 6.815, 6.494], [3.628, 3.622, 5.768], [8.135, 2.38, 7.085], [3.217, 4.09, 15.053], [0.884, 2.815, 6.352], [3.536, 6.479, 7.63], [10.14, 1.525, 9.085], [1.424, 10.497, 6.431], [8.848, 4.271, 8.598], [2.868, 0.084, 5.695], [5.616, 8.594, 6.189], [9.395, 3.359, 10.939], [0.703, 9.109, 6.113], [6.448, 7.228, 12.045], [2.954, 3.723, 11.875], [4.853, 10.243, 9.921], [10.112, 3.799, 6.264], [4.094, 2.753, 9.808], [3.508, 6.513, 9.238], [1.507, 2.741, 7.868], [2.714, 7.882, 9.776], [8.598, 8.833, 12.088], [4.58, 10.25, 11.526], [3.471, 9.146, 11.966], [1.306, 7.369, 17.378], [1.577, 5.101, 18.841], [10.199, 1.285, 22.046], [8.451, 10.669, 21.759], [1.55, 9.516, 19.334], [6.699, 10.347, 23.571], [8.45, 7.946, 21.567], [8.447, 2.696, 21.559], [8.005, 7.965, 15.857], [1.562, 9.261, 15.264], [7.101, 3.793, 18.621], [4.948, 9.2, 23.148], [6.604, 9.372, 16.588], [7.846, 5.707, 15.745], [1.448, 9.202, 23.152], [1.447, 5.423, 21.761], [3.238, 6.78, 19.787], [4.948, 10.67, 21.756], [8.448, 3.947, 23.145], [6.687, 9.208, 19.571], [8.449, 5.421, 21.759], [8.003, 7.164, 17.681], [8.476, 2.484, 19.388], [3.2, 2.654, 23.515], [3.203, 7.906, 23.524], [10.085, 6.952, 19.907], [6.698, 6.534, 22.05], [4.254, 4.447, 18.923], [1.299, 7.284, 15.481], [5.084, 1.645, 17.745], [4.946, 5.422, 21.76], [6.695, 7.906, 23.519], [6.697, 2.655, 23.513], [3.239, 1.542, 19.857], [1.228, 5.7, 14.169], [4.944, 7.947, 21.564], [5.365, 6.913, 17.653], [4.946, 2.696, 21.559], [10.195, 2.653, 23.518], [1.448, 10.671, 21.758], [3.198, 1.285, 22.044], [1.445, 7.949, 21.569], [6.683, 1.481, 19.888], [8.34, 7.954, 19.482], [8.45, 9.199, 23.15], [1.729, 3.051, 15.493], [3.197, 10.348, 23.572], [1.445, 2.698, 21.562], [4.947, 3.947, 23.145], [10.2, 10.346, 23.575], [10.196, 7.904, 23.527], [1.361, 7.629, 19.32], [10.198, 6.537, 22.053], [1.523, 0.896, 18.908], [1.446, 3.949, 23.147], [6.7, 1.284, 22.044], [3.197, 6.537, 22.052], [6.17, 10.596, 18.134], [9.774, 7.204, 15.137], [4.54, 9.248, 18.113], [6.737, 6.648, 19.922], [6.717, 5.369, 17.391], [5.122, 7.837, 19.43], [4.898, 2.698, 19.372], [6.697, 5.095, 23.573], [9.351, 9.438, 18.501], [8.15, 0.974, 17.77], [10.196, 1.424, 19.876], [9.083, 9.754, 16.048], [10.198, 5.094, 23.575], [4.872, 8.315, 16.189], [3.196, 5.095, 23.575], [3.918, 9.87, 15.339], [2.579, 6.642, 12.038], [2.18, 1.181, 14.94], [5.899, 6.81, 13.457], [0.335, 4.748, 13.366], [9.055, 5.795, 14.868], [0.589, 4.61, 16.522], [9.37, 5.049, 13.575], [9.325, 10.481, 17.356], [10.558, 0.834, 17.292], [0.61, 3.314, 13.879], [9.907, 3.844, 18.624], [5.333, 4.814, 16.166], [6.187, 6.108, 10.754], [3.488, 6.764, 15.533], [1.623, 2.851, 17.728], [0.752, 4.134, 17.982], [3.101, 5.329, 19.102], [2.52, 10.398, 15.712], [0.741, 4.886, 11.894], [4.964, 5.652, 13.643], [6.262, 7.695, 14.757]]}, "run_times": ["melt and quench of 2 cells with the learned potential PET-MAD, 64 runs (166 atoms): 2,256 to 5,092 s each on 4 vCPUs (AMD EPYC, Intel Xeon).", "r²SCAN relaxation, 126 runs (166 atoms): 120 to 810 s each on 16 vCPUs (AMD EPYC, Intel Xeon).", "HSE06 single point, 4 runs (166 atoms): 592 to 668 s each on 16 vCPUs (AMD EPYC, Intel Xeon)."]}